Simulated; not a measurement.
{"film": "amorphous In–Ga–Zn oxide (In:Ga:Zn = 2:1:1)", "defect": "one added H", "series": "Added H atoms in amorphous In–Ga–Zn oxide (In:Ga:Zn = 2:1:1), from site to site", "method": "Plane-wave PAW DFT in our DFT code, at the one k-point (¼, ¼, ¼) and at the film's own fixed lattice. r²SCAN found the structures, with the middle of a smooth cutoff at 330 eV in the searches and then at 540 eV. HSE06, DD-PBE0 and HISS are single points at those structures, at 510 eV. DD-PBE0 has 1/ε∞ = 0.267 of exact exchange, by the film's calculated ε∞, and HISS is a double range-separated hybrid. An even number of electrons was relaxed without spin, and then tested for a lower magnetic state in r²SCAN, but in the hybrids only at saddles with a narrow gap. \"HSE06, relaxed\" is no single point, but has each structure converged again in HSE06. At each charge DFT relaxed starting structures about the site, and for a full shell that stayed there a learned potential proposed more. The lowest form at the site was taken, which needn't be the lowest in the cell. Where hops were searched, it then settled, step by step, into any lower minimum that it reaches with its electrons kept, either over less than 0.2 eV or, if that minimum is no hop away, by a way no higher than its lowest hop. Values are for the settled form unless they say otherwise. H was searched throughout one sphere, of radius 3.5 Å about an O, so its forms lie at different places. At +1 it's a hydroxyl. At −1 it was searched as H⁻ on metal, and separately as a hydroxyl beside two electrons that metals trap within 4.2 Å of the H, and a level takes the lower of those in each method unless it says otherwise. That second search mostly began by drawing two metals together as the O between them made way. It had no learned potential, hops or settling, so how fast its form arises is unknown, and charge 0 wasn't started from it. A formation energy has the Fermi level at the conduction edge, counts O from ½O₂ and H from ½H₂ at rest, and has Kumagai and Oba's correction for a charge's images. A level (q/q′) is the Fermi level at which those charges tie. Levels are counted from the same method's conduction edge in the perfect cell, with its atoms at rest, so a negative one is in the gap and a positive one in the band. That edge is at Γ, from a 2×2×2 mesh. Electrons that spread over more than a quarter of the atoms are the band's, and give no value. Atoms' shares and charges, lengths and harmonic wavenumbers are r²SCAN's. A free energy adds the ideal gas and three modes for each atom that comes or goes, and no other change in the film's vibrations or edges. To see whether the glass itself had relaxed, each full shell's form was undone, with any missing O put back in the best of up to 25 holes. A form one hop away wasn't, and may include such a gain. It's the end of one of the lowest few hops, and others may end lower. In, Ga and Zn count as bonded to O within 2.65, 2.35 and 2.5 Å, and to H within 2.45, 2.2 and 2.25. A bond to O is broken or made if it passes that by 0.15 Å on both sides. Coordinates are in Å from the O, the vacant site, the H or the middle of two H.", "film's_making": "The film is modelled by 8 cubic, periodic and stoichiometric cells of 171 atoms, with no surface and no hydrogen of their own. A learned potential cooled each from a melt, at 10 K/ps from 1,900 to 700 K, at no pressure. r²SCAN relaxed the cells to zero pressure, though a cube keeps a shear stress of about 1 GPa, and aged them: it put a vacancy (neutral, and +2) or a proton at each O, or a hydride beside each metal atom, relaxed, undid that and relaxed again, and kept any form that was over 0.04 eV lower with no O–O or metal–metal bond. A wider search can still find lower ones. A sputtered or ALD film isn't made so, and its structure may differ.", "known_errors": "At 34 sites r²SCAN's search was repeated with twice the effort and another seed. Of their 60 forms, 49 kept their energy within 0.05 eV. Seven came out lower, by up to 0.4 eV (about 30% of r²SCAN's gap), and four higher, by up to 0.75. Forms in five compositions were relaxed again in cells eight times as large, in r²SCAN at the lower cutoff and with no new search. Some bare vacancies then gave their electrons to the band, and fell by 0.4 to 1.5 eV (30% of r²SCAN's gap or more), so the small cell can hold forms that a film wouldn't. They were all three neutral ones whose filled level lay within 0.3 eV of the conduction edge, three of 13 from there to 0.7, and seven of nine at +1 within 0.6, but none of 13 deeper forms. With electrons kept at the defect, 39 levels moved by 0.05 eV (root mean square; 4% of that gap), and 81 formation energies by 0.06, but 20 others, in which more than five atoms move over 0.5 Å, by 0.18 (15%). At the same structures, 16 r²SCAN levels differed in VASP by 0.04 eV, and 40 formation energies by 0.07 (root mean squares; 3 and 5% of the gap). From each method's conduction edge, 29 levels lay on average 0.57 eV higher in r²SCAN than in the RPA with G₀W₀'s edge, and 0.40 higher in HSE06 (19 and 14% of G₀W₀'s gap). DD-PBE0's and HISS's differed from the RPA's by 2 and 5% of it (root mean squares), though their gaps are 17% wider. Those tests were made before the hydroxyl was searched at −1. With about twice the starts its energy stayed within 0.05 eV at 17 of 24 sites, fell at six, by up to 0.3 eV (about 25% of r²SCAN's gap), and rose at one, by 0.4. A site then also starts from the whole cell's other minima, which lowered about one in eight, by a median of 0.3 eV and up to 1.2. Others may be missed by as much. In cells eight times as large, 20 forms with two electrons trapped beside one H were relaxed again too. Five of the nine whose filled level lay over r²SCAN's conduction edge or within 0.3 eV of it gave them to the band, but none of 11 deeper ones. With their electrons kept, their levels moved by 0.05 eV (root mean square; 3% of r²SCAN's gap). With the hydroxyl, 13 r²SCAN levels differed in VASP by 0.02 eV (2% of the gap), and 11 lay on average 0.57 eV over the RPA's, HSE06's 0.36 over, DD-PBE0's 0.04 under and HISS's 0.06 over (19, 12, 1 and 2% of G₀W₀'s gap). The correction for images puts its whole charge at the H, which by a model of two point charges lowers its level by about 0.02 eV.", "lab_check": "We found no measured thermodynamic level or formation energy of this defect in an amorphous film, so those and their trends with composition are unchecked. r²SCAN and HSE06 make H a shallow donor in crystalline ZnO, In₂O₃ and β-Ga₂O₃, as H or muonium is observed to be, while DD-PBE0 and HISS put its (+1/−1) level 0.3 eV under β-Ga₂O₃'s conduction edge. In dense amorphous InGaZnO₄ each method makes the lowest H⁺ stabler than the lowest H⁻ up to the conduction edge, in all eight cells, and in HSE06 no neutral atom was stable at any of 58 sites, as measured carriers and muons imply. A hydroxyl beside two trapped electrons, which was searched after that check, is stabler than the cell's lowest H⁺ at the edge in one of them in DD-PBE0 and HISS, and in none in r²SCAN or HSE06. With no bar set, H⁻'s filled level there (at the 50 or so sites where it stood out from the valence band) was on average 27% shallower in HSE06 than a measured state that grows with H but may be OH's, and 3 to 6% deeper in HISS and DD-PBE0. Five of hydrogen's harmonic wavenumbers in crystalline ZnO and In₂O₃ were 5.3% from measured ones in r²SCAN (root mean square, with the stretches' anharmonicity taken out), which just misses our bar of 5%. HSE06's gap of amorphous InGaZnO₄ is 21% under measured ones, and DD-PBE0's and HISS's are 8 to 9% over.", "cell": {"atoms": "In36 Ga18 Zn18 O99", "side_Å": 13.19, "film's_density_g/cm³": 6.1}, "site": "cell 5, site 146, an O that was chosen at random, apart from its cell's others", "cell's_gap_eV": {"r²SCAN": 1.26, "HSE06": 2.34, "DD-PBE0": 3.2, "HISS": 3.25, "HSE06, relaxed": 2.39}, "calculated_static_permittivity_in_the_correction": 13.8, "charges": [{"charge": "+1", "starting_structures": "54, of which 9 went to another place or bonding", "hydrogen_is": "a hydroxyl", "hydrogen": [{"nearest_O_Å": 0.966, "next_O_Å": 2.4, "between_those_O_Å": 2.77, "nearest_O's_metals": "Ga at 1.89 Å (4 O), In at 2.22 Å (6 O)", "Bader_charge_e": 0.61}], "from_the_chosen_site_Å": 3.36, "film's_change": {"furthest_move": "O by 0.47 Å", "bonds_broken": "1 Ga–O"}, "atoms_within_3.5_Å_xyz": "H 0.00 0.00 0.00; O -0.59 0.54 0.54; O -0.90 -2.20 0.30; Ga -1.03 2.29 -0.04; O 1.85 1.81 -0.13; In -1.86 -0.87 1.69; In 1.40 1.72 1.95; O 1.96 -0.17 2.61; In -2.23 -1.97 -1.42; O -0.22 3.07 1.40", "H's_wavenumbers_cm⁻¹": [3758, 883, 577], "formation_energy_eV": {"r²SCAN": -0.95, "HSE06": -0.81, "DD-PBE0": -0.45, "HISS": -0.52, "HSE06, relaxed": -0.78}, "of_which_the_images'_correction_in_r²SCAN_eV": 0.11, "to_add_for_a_free_energy_eV": {"for its H, against 0.05 bar of H₂": {"100 °C": 0.44, "250 °C": 0.56}}}, {"charge": "0", "searched_without": "any start from the hydroxyl beside trapped electrons, which with one electron may be a form too, and the lowest", "starting_structures": "2, of which 1 trapped their charge elsewhere in the film and 1 gave electrons to the conduction band", "no_form": "r²SCAN found none here, and the hybrids weren't tried."}, {"charge": "−1", "searched_as": "H⁻ on metal", "starting_structures": "45, of which 15 went to another place or bonding and 7 gave electrons to the conduction band", "hydrogen_is": "H on metal", "hydrogen": [{"nearest_O_Å": 2.518, "its_metals": "In at 1.88 Å (5 O), In at 1.93 Å (4 O)", "Bader_charge_e": -0.45}], "from_the_chosen_site_Å": 3.22, "film's_change": {"furthest_move": "O by 1.74 Å", "move_over_0.5_Å": "3 O", "bonds_broken": "2 In–O", "bonds_made": "3 In–O and 1 Ga–O"}, "atoms_within_3.5_Å_xyz": "H 0.00 0.00 0.00; In 0.91 -1.55 0.55; In -1.34 1.37 -0.17; O -2.48 -0.38 0.16; O 2.52 -0.56 -0.65; O 0.37 2.63 0.20; O 1.64 0.02 2.11; In 2.53 1.23 0.65; O -0.39 -2.84 -0.59; O -0.95 1.97 -2.10; O -0.09 -1.01 -2.99; Zn 1.82 -0.81 -2.62; O 0.33 -2.35 2.40; Ga -0.96 -2.41 -2.26; In 1.04 2.76 -1.83; In -2.52 -1.23 2.09", "H's_wavenumbers_cm⁻¹": [1546, 759, 538], "highest_filled_Kohn–Sham_level_with_over_8%_on_H,_where_near_or_over_the_valence_edge_eV": {"HSE06": -2.13, "DD-PBE0": -2.97, "HISS": -2.94, "HSE06, relaxed": -2.13}, "formation_energy_eV": {"r²SCAN": 1.21, "HSE06": 1.15, "DD-PBE0": 0.78, "HISS": 0.9, "HSE06, relaxed": 1.12}, "of_which_the_images'_correction_in_r²SCAN_eV": 0.09, "a_lower_form_one_hop_away": {"hop": "H moves among the metals", "barrier_in_r²SCAN_eV": 0.81, "formation_energy_eV": {"r²SCAN": 1.18, "HSE06": 1.14, "DD-PBE0": 0.78, "HISS": 0.9, "HSE06, relaxed": 1.1}}, "to_add_for_a_free_energy_eV": {"for its H, against 0.05 bar of H₂": {"100 °C": 0.29}}}, {"charge": "−1", "searched_as": "a hydroxyl beside two trapped electrons", "starting_structures": "96, of which 52 gave electrons to the conduction band, 13 went to another place or bonding and 3 trapped their charge elsewhere in the film", "hydrogen_is": "a hydroxyl", "hydrogen": [{"nearest_O_Å": 1.06, "next_O_Å": 1.36, "between_those_O_Å": 2.42, "nearest_O's_metals": "Zn at 1.94 Å (4 O), Zn at 2.10 Å (5 O), In at 2.21 Å (5 O)", "Bader_charge_e": 0.62}], "trapped_electrons": {"of_the_highest_filled_level": "In with 5 O has 22% (and gains 0.63 e), In with 5 O has 11% (and gains 0.25 e)", "closest_of_those_metals": "In–In at 2.91 Å, against 3.32 in the perfect film"}, "from_the_chosen_site_Å": 3.01, "film's_change": {"furthest_move": "O by 1.41 Å", "move_over_0.5_Å": "2 O", "bonds_broken": "1 In–O, 1 Ga–O and 1 Zn–O", "bonds_made": "1 Zn–O"}, "atoms_within_3.5_Å_xyz": "H 0.00 0.00 0.00; O 0.82 -0.63 0.23; O -1.09 0.80 -0.17; Zn -0.53 -1.77 1.02; Zn 1.83 1.12 0.82; Ga -0.29 1.65 -1.64; O 1.14 2.24 -0.62; O 0.67 0.28 -2.60; In 1.55 -1.46 -1.68; O -2.36 -1.67 0.47; In -1.43 2.15 1.44; O 0.54 1.81 2.33; In -3.11 0.05 -0.51; O 0.29 -1.46 2.90; O -0.26 -2.28 -2.54", "H's_wavenumbers_cm⁻¹": [2016, 1344, 1165], "trapped_electrons'_Kohn–Sham_level_eV": {"r²SCAN": 0.29, "HSE06": -0.06, "DD-PBE0": -0.77, "HISS": -0.36, "HSE06, relaxed": -0.4}, "formation_energy_eV": {"r²SCAN": 1.04, "HSE06": 0.92, "DD-PBE0": 0.59, "HISS": 0.78, "HSE06, relaxed": 0.84}, "of_which_the_images'_correction_in_r²SCAN_eV": 0.1, "to_add_for_a_free_energy_eV": {"for its H, against 0.05 bar of H₂": {"100 °C": 0.4}}, "relaxed_at_+1,_in_r²SCAN_at_the_lower_cutoff": {"over_the_form_given_at_+1_eV": 0.87, "film's_furthest_atom_from_its_first_place_Å": 1.14}}], "level_(+1/−1)_from_the_conduction_edge_eV": {"r²SCAN": 0.99, "HSE06": 0.86, "DD-PBE0": 0.52, "HISS": 0.65, "HSE06, relaxed": 0.81}, "that_level_with_each_form_at_−1_eV": {"searched as H⁻ on metal": {"r²SCAN": 1.08, "HSE06": 0.98, "DD-PBE0": 0.62, "HISS": 0.71, "HSE06, relaxed": 0.95}, "searched as a hydroxyl beside two trapped electrons": {"r²SCAN": 0.99, "HSE06": 0.86, "DD-PBE0": 0.52, "HISS": 0.65, "HSE06, relaxed": 0.81}}, "that_level_with_the_lower_forms_one_hop_away_eV": {"r²SCAN": 0.99, "HSE06": 0.86, "DD-PBE0": 0.52, "HISS": 0.65, "HSE06, relaxed": 0.81}, "stable_charge_at_the_conduction_edge,_before_any_hop": {"r²SCAN": "+1", "HSE06": "+1", "DD-PBE0": "+1", "HISS": "+1", "HSE06, relaxed": "+1"}, "those_methods_agree_on_it": true, "notes": ["In the second form at −1, in r²SCAN and HSE06, the highest filled level lies over the conduction edge or within 0.3 eV of it, so in a larger cell the band may take its electrons."], "note_on_the_runs": "A run of rough relaxations has up to four, with the time of all and the steps of the longest.", "run_times": ["rough r²SCAN relaxations of a search, in our DFT code, 32 runs (171 to 172 atoms): 49 to 679 s each on 8 vCPUs (AMD EPYC, Intel Xeon).", "relaxations with a learned potential, and not DFT, 2 runs (172 atoms): 5 s each on one shared H100.", "r²SCAN relaxation and single point, in our DFT code, 5 runs (171 to 172 atoms): 189 to 272 s each on 8 vCPUs (AMD EPYC).", "single points in HSE06, DD-PBE0, HISS, with the search for lower states, in our DFT code, 2 runs (172 atoms): 44 to 54 s each on one H200.", "HSE06 relaxation and single point, in our DFT code, 3 runs (171 to 172 atoms): 23 to 28 s each on one H200.", "r²SCAN force constants by finite differences, in our DFT code, 3 runs (172 atoms): 189 to 670 s each on 8 vCPUs (AMD EPYC, Intel Xeon).", "the molecule H₂ in each method, in our DFT code (2 atoms): 179 s on 8 vCPUs (AMD EPYC).", "rough r²SCAN relaxations of a search, in our DFT code, 26 runs (171 to 172 atoms): 134 to 3,671 s each on 4 vCPUs (AMD EPYC, Intel Xeon).", "single points in HSE06, DD-PBE0, HISS, with the search for lower states, in our DFT code, 2 runs (171 to 172 atoms): 45 to 48 s each on one H100.", "HSE06 relaxation and single point, in our DFT code (172 atoms): 30 s on one H100.", "single points in r²SCAN, HSE06, DD-PBE0, HISS, with the search for lower states, in our DFT code (171 atoms): 144 s on one H200.", "single points in HSE06, with the search for lower states, in our DFT code (171 atoms): 37 s on one H200."]}